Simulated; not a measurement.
{"formula": "Mg4ZnO5", "space_group": "C2/m", "property": "surface energy and band edges", "of": {"face": "(2 0 1)", "termination": "half a plane of Zn, with O at 0.30 Å beneath it as cut"}, "method": {"name": "r²SCAN on a slab, with HSE06 for the band edges that are marked so", "program": "dft", "known_error": "In our tests on ten faces, ionisation energies were on average 0.4 eV off in HSE06 and 0.8 in r²SCAN, and up to 1.1 and 1.7 too low (MgO), and seven faces' affinities 0.3 and 0.4 eV off on average, and up to 0.9 and 1.2; the surface energy is untested."}, "notes": ["The band edges are the crystal's own, and leave out the face's states in the gap.", "The cut leaves half of one plane on each side, and a face that ends in a whole plane can have very different values.", "The cut breaks 18.9 Mg–O (2.09 to 2.11 Å) and 9.4 Zn–O (2.13 to 2.14 Å) bonds per nm², for the two new faces together.", "The slab is bare and stoichiometric. A learned potential (PET-OMat) chose its cut and starting positions, from which r²SCAN relaxed it, with its middle held. A reconstruction may have been missed.", "The remaining notes are on the crystal's structure and ground state.", "The gap in r²SCAN is typically 20 to 30% too narrow, by our tests."], "structure": {"cell": {"a": 9.89, "b": 2.984, "c": 7.304, "beta": 119.53}, "sites": [["Mg", "4i", 0.2017, 0, 0.7996], ["Mg", "4i", 0.4016, 0, 0.602], ["Zn", "2a", 0, 0, 0], ["O", "2c", 0, 0, 0.5], ["O", "4i", 0.2013, 0, 0.303], ["O", "4i", 0.3974, 0, 0.1022]], "relaxed_in": "r²SCAN", "starting_structure": "a calculated one from the Alexandria database", "slab": {"atoms": 120, "thickness_A": 17.7, "surface_cell": {"a": 5.97, "b": 10.75, "gamma": 82.0}}}, "values": {"surface_energy_J_per_m2": 1.44, "ionisation_energy_eV": 5.29, "electron_affinity_eV": 0.94, "ionisation_energy_hse06_eV": 5.99, "electron_affinity_hse06_eV": 0.59, "gap_at_face_eV": 2.74, "filled_surface_states_above_valence_top_eV": 0.11, "empty_surface_states_below_conduction_bottom_eV": 1.5, "tensile_surface_stress_averaged_over_directions_N_per_m": 1.7, "outer_atoms_move_out_from_slab_middle_A": {"Zn": -0.1}}, "ground_state": {"method": "r²SCAN", "program": "dft", "energy_above_hull_meV_per_atom": 18, "magnetic_order": "none"}, "run_times": {"this_property": ["The learned potential PET-OMat, first guess at the structure, which DFT may not use (10 atoms): 7 s on 4 vCPUs (Intel Xeon).", "The learned potential PET-OMat, screening and relaxations of candidate slabs, 3 runs (at most 128 atoms): from 40 s (1 face) to 2.1 min (18 faces) on 16 vCPUs, summing to 4.2 min.", "r²SCAN relaxation in a fixed cell, 6 runs (cell with vacuum): from 11 s (50 atoms, 9 k-points, 4 steps) to 51 s (120 atoms, 6 k-points, 4 steps) on 16 vCPUs (AMD EPYC), summing to 3.0 min.", "r²SCAN single point, 7 runs (cell with vacuum): from 9 s (50 atoms, 12 k-points) to 53 s (120 atoms, 8 k-points) on 16 vCPUs (AMD EPYC), summing to 3.2 min.", "r²SCAN single point, 5 runs: from 6 s (10 atoms, 168 k-points) to 32 s (50 atoms, 4 k-points, cell with vacuum) on 4 vCPUs, summing to 83 s.", "r²SCAN single point with band energies, 3 runs (cell with vacuum): from 51 s (80 atoms, 12 k-points, bands at 20 k-points) to 1.9 min (120 atoms, 8 k-points, bands at 22 k-points) on 16 vCPUs (AMD EPYC), summing to 3.9 min.", "r²SCAN single point with band energies (10 atoms, 81 k-points, bands at 1 k-point): 5 s on 4 vCPUs (AMD EPYC).", "HSE06 single point with band energies (10 atoms, 81 k-points, bands at 4 k-points): 10 s on 16 vCPUs (Intel Xeon).", "HSE06 single point, 3 runs (cell with vacuum): from 4.1 min (50 atoms, 4 k-points) to 2.5 h (80 atoms, 6 k-points) on 16 vCPUs (AMD EPYC), summing to 2.6 h.", "Together these used 46 vCPU-hours.", "These runs were for 3 cuts of its faces together."]}}